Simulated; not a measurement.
{"material": "amorphous SiO₂/largely crystalline HfO₂ with an oxide layer of 50% Dy and 50% Zr, at 10.9×10¹⁴ cations/cm²", "family": "thinner and thicker dipole layers between amorphous silica and largely crystalline hafnia", "design": {"dopant": "Dy", "codopant": "Zr", "share": 50, "cations": 12}, "added_cations_1e14_per_cm2": {"Dy": 5.44, "Zr": 5.44}, "method": "Learned potentials made this structure. NEP89 quenched the two films, and PET-MAD relaxed them, and then, with every mass set to 25 u, melted the middle of the stack at 5000 K, held it at 3200 K for 4.5 ps, cooled it to 1400 K in 9 ps and then to 100 K, and relaxed it. r²SCAN in our DFT code at 500 eV (PAW, Γ point, dipole correction) then relaxed it for up to 12 steps, towards 0.12 eV/Å. Atoms tagged 0 stayed where the potentials put them, and those tagged 2 moved as one body. The undoped stacks' and crystalline oxides' values were calculated beforehand in our DFT code, with the same PAW files. A threshold shift is the vacuum step of a blank, which is the same stack with a layer of HfO₂, less this stack's. The learned potential is poor for open 4f shells, so it melted Y in place of Dy, and only the DFT relaxation tells the two apart. There Dy is trivalent, with its 4f electrons held in the core, so their levels are left out of the gap. The blank's layer has as many cations as this one. What HSE06 adds to the blank is taken from a blank with eight. No cell was tested for whether bonds still join the silica to the hafnia.", "check_against_measurements": "At this dose the method failed its check. With La, Al and Y, mean shifts from the blank were 0.37 V off, where predicting no shift gives 0.29, though the three came out in the measured order. From the stack with no layer, which wasn't the check's zero, they were 0.20 V off. The measured values were interpolated or scaled from other doses, and the other elements and quantities are unchecked at this one. Measured with Dy alone, in other stacks: about −0.25 V from a 1 nm cap, of which an unknown share reached the interface (Van Elshocht et al., Journal of Vacuum Science and Technology B 27, 209, 2009). No measured shift was compared for Zr.", "limits": "There is no silicon channel, gate metal or fixed charge, and the layer was put at the interface by hand. The potentials have no explicit long-range electrostatics. PET-MAD's energies favour large dipoles more than r²SCAN's do, so it probably exaggerates differences between layers. The slab's free faces can set its gap. The melt's height is fixed by an assumed volume for each oxide, which the added thickness mostly repeats.", "note": "This is one small glass. Its step scatters from glass to glass by 0.6 to 1.2 V, depending on the layer, so only the mean of many is a prediction. A state's shares are as our DFT code divides it among the atoms, and another division would give other shares.", "caution": "Some of these results are doubtful; see the notes after them.", "zero_of_the_shifts": "The blank only adds HfO₂ to HfO₂, which should shift nothing, yet its vacuum step lies 0.41 ± 0.05 V from that of the stack with no layer, for an unknown cause. So the zero of these shifts is unsure by about that much, and those from the blank were mostly more negative than the measured ones. This layer's mean shift is negative from the blank and positive from the stack with no layer, so the calculation doesn't show which way it moves a threshold.", "threshold_shift_of_all_cells_V": {"mean": -0.297, "standard_error": 0.068, "cells": 128, "mean_from_the_stack_with_no_layer": 0.113}, "r2SCAN": {"vacuum_step_hafnia_less_silica_eV": -0.711, "slab_gap_eV": 3.879, "highest_filled_state_shares": {"O": 0.95, "Si": 0.0, "Hf": 0.04, "Zr": 0.0, "Dy": 0.01}, "lowest_empty_state_shares": {"O": 0.34, "Si": 0.0, "Hf": 0.07, "Zr": 0.56, "Dy": 0.02}, "threshold_shift_V": -0.525, "largest_force_left_eV_per_angstrom": 0.693, "dopants": {"Dy": {"effective_coordination_number": 5.61, "oxygen_bond_angstrom": 2.259, "share_of_its_oxygens_on_Si": 0.25, "share_of_its_oxygens_on_Hf": 0.62}, "Zr": {"effective_coordination_number": 5.69, "oxygen_bond_angstrom": 2.122, "share_of_its_oxygens_on_Si": 0.21, "share_of_its_oxygens_on_Hf": 0.58}}, "Si_O_Si_bridges": 43, "oxygens_on_one_Si": 10, "O_O_bonds": 0}, "structure_from_the_learned_potentials": {"cell_angstrom": [10.5, 10.5, 31.0], "elements": "O Si O O Si Si O O O O O Si O Si O Si O O Si O O O O Si Si O Si O Si O Si O O O Si Si O O Si O O O Si O Si O Si Si Si O O O Si Si O O O Si O O O O O O O Si O O O O O O O O O Hf Hf O O O O O O O O Hf O O O O O O O Hf O O O O O O Hf Hf O O O O Hf O Hf Hf O O O Hf Hf O O O O Hf O O O Hf O Hf O O O Hf Hf Hf O Hf O Hf O Hf Hf Hf Hf O O Hf Zr Dy O Dy O O O O Dy O Dy O Zr O Dy Dy O Zr O O O O O Zr O O O Zr Zr O O O O", "tags": "100000110010011000101101101111001010101110010001001100001110001000001010212211122222122112221212211112211111122111121221112122222222221111221111111111111111111111111111111111111", "positions_angstrom": [[8.375, 9.37, 9.875], [5.124, 1.172, 6.459], [5.323, 3.706, 8.797], [8.865, 1.651, 6.162], [7.66, 2.62, 6.681], [10.136, 1.412, 7.132], [5.03, 1.139, 12.879], [3.975, 0.458, 10.544], [8.237, 4.099, 6.428], [4.528, 6.225, 8.803], [10.25, 1.886, 17.433], [8.641, 9.618, 8.289], [7.549, 8.554, 5.437], [2.192, 3.928, 11.149], [1.144, 5.033, 11.708], [0.167, 6.698, 8.823], [8.772, 8.165, 7.587], [3.753, 8.69, 9.264], [2.96, 10.026, 9.678], [9.89, 0.076, 8.01], [9.618, 4.169, 10.32], [2.975, 3.339, 12.422], [0.75, 8.021, 8.027], [8.233, 6.761, 13.227], [1.538, 9.48, 12.347], [2.434, 0.303, 8.323], [7.216, 8.722, 10.83], [7.783, 7.893, 12.082], [5.017, 0.394, 14.341], [3.32, 4.496, 10.191], [5.025, 7.752, 8.848], [9.002, 6.321, 5.619], [6.142, 1.844, 10.538], [10.246, 2.674, 8.161], [9.904, 1.042, 12.369], [6.013, 2.256, 8.994], [8.739, 1.029, 13.513], [3.163, 4.462, 7.4], [10.303, 2.772, 9.848], [2.395, 0.184, 13.047], [6.327, 9.916, 11.483], [3.552, 1.296, 6.079], [1.809, 5.321, 7.098], [1.906, 8.202, 13.239], [9.44, 5.14, 6.647], [1.423, 5.681, 8.65], [2.34, 0.419, 6.713], [10.14, 5.413, 11.249], [8.935, 7.883, 5.978], [7.305, 10.165, 7.564], [1.826, 9.529, 10.724], [0.432, 2.043, 13.213], [4.047, 4.688, 8.792], [1.264, 8.144, 6.478], [5.156, 1.198, 8.097], [0.493, 4.634, 6.377], [6.226, 7.837, 9.921], [5.349, 0.688, 11.35], [9.666, 1.593, 10.836], [9.471, 5.82, 8.125], [0.996, 1.225, 6.307], [10.416, 8.448, 5.574], [9.148, 5.628, 12.483], [2.024, 6.709, 6.231], [6.22, 2.295, 5.969], [6.49, 9.203, 6.516], [7.465, 2.416, 8.285], [5.609, 8.139, 7.372], [10.242, 6.807, 10.371], [2.268, 9.375, 6.191], [1.373, 2.806, 10.285], [5.518, 10.246, 5.782], [4.351, 5.054, 25.513], [5.416, 4.996, 21.84], [6.835, 10.303, 23.745], [8.31, 3.303, 25.132], [6.606, 5.083, 20.032], [5.487, 8.672, 18.295], [8.09, 3.642, 19.323], [1.585, 3.3, 23.746], [4.353, 8.552, 25.509], [6.832, 3.304, 23.749], [9.558, 3.312, 23.545], [4.353, 1.553, 25.51], [2.899, 10.146, 19.808], [5.72, 5.054, 24.04], [4.311, 10.305, 23.552], [8.055, 8.7, 21.677], [0.873, 4.64, 17.894], [1.586, 6.8, 23.748], [1.911, 1.548, 25.56], [9.605, 1.555, 25.498], [8.444, 3.024, 15.923], [0.472, 5.05, 24.031], [8.146, 1.629, 21.247], [7.165, 8.554, 25.56], [1.91, 5.048, 25.561], [2.887, 1.596, 21.445], [8.138, 10.048, 19.603], [8.064, 4.946, 21.481], [1.432, 4.991, 19.893], [0.475, 8.549, 24.029], [4.307, 6.805, 23.554], [2.814, 3.37, 19.472], [5.447, 8.708, 21.89], [0.242, 4.948, 21.771], [6.788, 1.61, 19.806], [8.658, 5.528, 17.061], [4.067, 10.268, 18.169], [0.476, 1.549, 24.028], [7.166, 1.552, 25.559], [1.56, 2.635, 15.442], [9.07, 7.63, 14.294], [9.375, 10.309, 21.398], [4.132, 3.283, 21.393], [1.911, 8.551, 25.56], [2.929, 8.441, 21.593], [6.834, 6.803, 23.75], [1.588, 10.3, 23.743], [6.61, 2.05, 16.403], [0.151, 1.551, 21.894], [0.16, 3.209, 19.84], [9.604, 5.055, 25.505], [9.361, 3.339, 21.43], [9.606, 8.551, 25.5], [8.311, 6.801, 25.133], [4.306, 3.308, 23.554], [9.558, 6.804, 23.544], [7.164, 5.053, 25.563], [3.056, 3.299, 25.138], [8.312, 10.301, 25.13], [5.723, 1.552, 24.038], [9.561, 10.304, 23.544], [3.058, 10.299, 25.136], [0.174, 8.686, 21.723], [6.651, 8.655, 20.206], [5.392, 1.569, 21.917], [4.428, 7.013, 18.069], [3.057, 6.799, 25.138], [5.724, 8.553, 24.038], [4.08, 10.302, 21.521], [7.861, 7.025, 19.525], [2.878, 5.011, 21.462], [3.933, 6.745, 21.508], [2.505, 1.99, 13.735], [6.464, 5.46, 15.934], [4.414, 6.562, 16.078], [9.254, 6.815, 21.408], [5.461, 0.003, 19.934], [6.49, 0.572, 15.07], [5.39, 6.88, 20.133], [5.843, 5.538, 18.105], [1.386, 8.486, 19.838], [0.056, 6.588, 19.606], [3.264, 2.85, 17.073], [0.083, 8.696, 17.994], [9.128, 7.261, 17.923], [0.14, 0.115, 19.698], [8.305, 9.521, 14.704], [3.204, 8.115, 15.031], [9.838, 0.071, 15.773], [1.611, 1.597, 19.867], [5.58, 3.267, 19.917], [2.444, 1.159, 17.981], [7.66, 1.343, 17.968], [10.466, 10.005, 12.411], [5.434, 3.577, 16.057], [9.441, 10.436, 17.9], [8.233, 8.82, 16.978], [5.066, 1.457, 17.65], [2.836, 6.64, 19.393], [9.591, 3.746, 17.884], [10.056, 1.947, 15.218], [4.761, 9.328, 14.369], [3.166, 8.74, 17.177], [3.94, 1.328, 15.154], [6.974, 6.094, 13.957]]}, "structure_after_r2SCAN": {"cell_angstrom": [10.5, 10.5, 31.0], "elements": "O Si O O Si Si O O O O O Si O Si O Si O O Si O O O O Si Si O Si O Si O Si O O O Si Si O O Si O O O Si O Si O Si Si Si O O O Si Si O O O Si O O O O O O O Si O O O O O O O O O Hf Hf O O O O O O O O Hf O O O O O O O Hf O O O O O O Hf Hf O O O O Hf O Hf Hf O O O Hf Hf O O O O Hf O O O Hf O Hf O O O Hf Hf Hf O Hf O Hf O Hf Hf Hf Hf O O Hf Zr Dy O Dy O O O O Dy O Dy O Zr O Dy Dy O Zr O O O O O Zr O O O Zr Zr O O O O", "tags": "100000110010011000101101101111001010101110010001001100001110001000001010212211122222122112221212211112211111122111121221112122222222221111221111111111111111111111111111111111111", "positions_angstrom": [[8.357, 9.373, 9.869], [5.124, 1.172, 6.459], [5.323, 3.706, 8.797], [8.865, 1.651, 6.162], [7.66, 2.62, 6.681], [10.136, 1.412, 7.132], [4.767, 1.013, 12.861], [3.91, 0.406, 10.544], [8.237, 4.099, 6.428], [4.528, 6.225, 8.803], [10.102, 2.146, 16.98], [8.641, 9.618, 8.289], [7.549, 8.554, 5.437], [2.224, 3.867, 11.134], [1.222, 4.992, 11.753], [0.167, 6.698, 8.823], [8.772, 8.165, 7.587], [3.753, 8.69, 9.264], [2.911, 10.002, 9.646], [9.89, 0.076, 8.01], [9.671, 4.227, 10.346], [3.026, 3.118, 12.296], [0.75, 8.021, 8.027], [8.159, 6.699, 13.181], [1.169, 9.384, 12.107], [2.434, 0.303, 8.323], [7.207, 8.748, 10.84], [7.849, 7.98, 12.111], [4.891, -0.025, 14.165], [3.326, 4.51, 10.19], [5.025, 7.752, 8.848], [9.002, 6.321, 5.619], [6.053, 1.842, 10.546], [10.246, 2.674, 8.161], [9.762, 1.093, 12.138], [6.013, 2.256, 8.994], [8.545, 1.275, 13.162], [3.163, 4.462, 7.4], [10.312, 2.838, 9.8], [2.086, -0.157, 13.072], [6.34, 9.96, 11.508], [3.552, 1.296, 6.079], [1.809, 5.321, 7.098], [1.328, 7.953, 12.765], [9.44, 5.14, 6.647], [1.423, 5.681, 8.65], [2.34, 0.419, 6.713], [10.246, 5.454, 11.275], [8.935, 7.883, 5.978], [7.305, 10.165, 7.564], [1.643, 9.605, 10.559], [0.466, 1.903, 12.938], [4.047, 4.688, 8.792], [1.264, 8.144, 6.478], [5.156, 1.198, 8.097], [0.493, 4.634, 6.377], [6.204, 7.859, 9.953], [5.275, 0.671, 11.339], [9.593, 1.612, 10.612], [9.471, 5.82, 8.125], [0.996, 1.225, 6.307], [10.416, 8.448, 5.574], [9.292, 5.721, 12.522], [2.024, 6.709, 6.231], [6.22, 2.295, 5.969], [6.49, 9.203, 6.516], [7.465, 2.416, 8.285], [5.609, 8.139, 7.372], [10.302, 6.836, 10.375], [2.268, 9.375, 6.191], [1.374, 2.813, 10.23], [5.518, 10.246, 5.782], [3.578, 5.411, 24.776], [4.657, 5.341, 21.082], [6.063, 10.66, 23.009], [7.538, 3.66, 24.396], [5.893, 5.406, 19.354], [4.933, 8.908, 17.486], [7.374, 3.958, 18.816], [0.813, 3.657, 23.01], [3.58, 8.909, 24.773], [6.06, 3.661, 23.013], [8.785, 3.669, 22.808], [3.581, 1.91, 24.774], [2.302, 10.387, 18.923], [4.948, 5.411, 23.303], [3.538, 10.662, 22.816], [7.332, 9.058, 20.91], [-0.313, 5.366, 17.249], [0.813, 7.157, 23.012], [1.138, 1.905, 24.824], [8.833, 1.912, 24.762], [8.302, 3.182, 15.281], [-0.301, 5.407, 23.295], [7.39, 1.934, 20.542], [6.392, 8.911, 24.824], [1.137, 5.405, 24.825], [2.141, 1.948, 20.518], [7.453, 10.405, 18.828], [7.288, 5.307, 20.865], [0.634, 5.376, 19.257], [-0.298, 8.906, 23.293], [3.534, 7.162, 22.818], [2.078, 3.912, 18.656], [4.725, 9.023, 21.114], [-0.525, 5.288, 21.048], [6.096, 1.934, 19.026], [7.631, 5.614, 16.548], [3.604, 10.587, 17.335], [-0.297, 1.906, 23.292], [6.393, 1.909, 24.823], [1.654, 2.834, 15.05], [8.742, 7.502, 14.466], [8.67, 10.692, 20.707], [3.345, 3.628, 20.664], [1.138, 8.908, 24.824], [2.225, 8.814, 20.929], [6.062, 7.16, 23.014], [0.815, 10.658, 23.007], [6.437, 2.239, 15.656], [-0.676, 1.926, 21.228], [-0.518, 3.55, 19.129], [8.831, 5.412, 24.769], [8.605, 3.651, 20.707], [8.833, 8.908, 24.764], [7.539, 7.158, 24.397], [3.533, 3.665, 22.818], [8.786, 7.161, 22.808], [6.391, 5.41, 24.826], [2.283, 3.656, 24.402], [7.539, 10.658, 24.394], [4.95, 1.909, 23.302], [8.789, 10.661, 22.808], [2.285, 10.656, 24.4], [-0.564, 9.044, 21.082], [6.0, 8.949, 19.42], [4.63, 1.907, 21.165], [3.678, 7.319, 17.416], [2.285, 7.156, 24.402], [4.951, 8.91, 23.302], [3.366, 10.63, 20.734], [7.18, 7.251, 18.74], [2.122, 5.375, 20.795], [3.221, 7.096, 20.777], [2.506, 1.789, 13.62], [5.756, 5.734, 15.32], [3.672, 6.642, 15.462], [8.484, 7.17, 20.698], [4.813, 0.286, 19.184], [6.345, 0.433, 14.763], [4.694, 7.206, 19.357], [4.765, 5.503, 17.459], [0.721, 8.856, 19.266], [-0.626, 7.032, 19.033], [3.415, 3.521, 16.884], [-0.418, 8.916, 17.344], [8.714, 7.299, 17.149], [-0.45, 0.419, 19.074], [8.203, 9.607, 14.203], [2.75, 8.286, 14.386], [9.637, 0.282, 15.304], [1.004, 1.972, 18.812], [4.795, 3.546, 19.167], [2.35, 1.707, 17.333], [7.486, 1.934, 17.342], [10.13, 9.988, 12.192], [5.164, 3.664, 15.229], [8.952, 10.584, 17.312], [7.822, 9.021, 16.376], [4.988, 1.834, 17.114], [2.117, 7.006, 18.747], [8.775, 3.948, 17.295], [10.026, 2.168, 14.893], [4.786, 8.92, 13.852], [2.635, 8.986, 16.475], [3.7, 0.586, 15.117], [6.808, 5.938, 13.446]]}, "notes_on_the_results": {"known_limit": "Where our DFT code holds a lanthanide's 4f shell in the core, it uses pslibrary's PAW files with an added f projector. That projector was set by agreement with VASP, so a repeat in VASP isn't wholly independent. "}, "run_times": ["melt and quench of 2 cells with the learned potential PET-MAD, 64 runs (177 atoms): 2,281 to 5,021 s each on 4 vCPUs (AMD EPYC, Intel Xeon).", "r²SCAN relaxation in our DFT code, 128 runs (177 atoms): 111 to 1,542 s each on 16 vCPUs (AMD EPYC, Intel Xeon).", "HSE06 single point in our DFT code, 4 runs (177 atoms): 526 to 774 s each on 16 vCPUs (AMD EPYC)."]}